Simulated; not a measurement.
{"fragment": "TiI", "formula": "TiI", "covered_by": "C*, 15 in the cell, or 10.7 a nm²", "face": "Al₃Ti(110)", "about": "Part of a network of reactions for the thermal atomic layer deposition of Al3Ti on itself. The slab was cut from the crystal at rev-vdW-DF2's lattice (a = 3.833, c = 8.610 Å), and is 8.1 Å thick, with its lowest 57% of atoms held and Al outermost. In rev-vdW-DF2 it had the lowest surface energy of 23 endings of 9 low-index faces that aren't polar, each in its smallest cell, at chemical potentials midway between those of the film's equilibria with its two neighbouring solids. In rev-vdW-DF2's tests of this slab with Cl, CO and an adatom, a finer k-mesh than the energies' moved an energy of adsorption by up to 0.03 eV (1.9%), a wider cell (where the site was the same) by 0.007 eV (0.5%), and more held layers by 0.07 eV (4.5%), where the percentages are of those energies' mean size.", "method": "Plane-wave PAW DFT in our DFT code. rev-vdW-DF2 made the structures and vibrations, from starts that learned potentials proposed, and r²SCAN+rVV10, optB88-vdW and RPBE are single points on those structures. optB88-vdW is close kin to rev-vdW-DF2, so their agreement shows little. RPBE has no dispersion, so it binds large fragments too weakly, to the slab and to each other. A star marks what is adsorbed. Energies are electronic, with no zero-point energy unless they say so. PET-MAD ran with D3 dispersion. The slab is Al66Ti18, with its lowest 48 atoms held, in a cell of 1.40 nm² by 25 Å, with a dipole correction. Its k-mesh is 2×2 shifted for structures and 3×3 shifted for energies, which are extrapolated from a Gaussian smearing of 0.2 eV. Each energy had a search for lower electronic states. rev-vdW-DF2's also tested for a magnet, and the other methods have spin only where it found one. In a bond or a structure the slab's atoms are marked (s) and the layer's (l), and z is from the slab's highest atom under the layer alone. Atoms count as bonded within 1.22 times the sum of their covalent radii plus 0.1 Å, and hollows of different stacking aren't told apart. Wavenumbers are with the slab held still, so by the reduced mass the stretch of a bond to one of its atoms is too low, by up to about half where that atom is much the lighter. The layer is held still too, so the stretch of a heavy atom's bond to one of its light atoms can be several times too low. The layer's copies are spectators, and whatever the equation names is added to them. Every structure has that same count, which stay whole on the slab but are arranged anew, and its energy is taken against the layer alone, as its own search arranged it, which needn't be the lowest way. What is added can squeeze the spectators into the rest of a small cell, which can cost more than on a wide face at this coverage. Only a metal atom that is added, bare or in a complex, may bond to spectators, and not if one of its ligands is their like. Any other bond to one counts as another species, and so as another step. Whether such a layer would form, or last at a process's temperature, isn't tested here.", "the_layer_alone_in_rev-vdW-DF2": {"copies_by_their_bonds": {"C to 4 Al and 1 Ti": 6, "C to 3 Al and 1 Ti": 4, "C to 4 Al and 2 Ti": 3, "C to 5 Al and 1 Ti": 2}, "copies_under_a_slab_atom": 9, "it_rebuilds_the_face": "It moves atoms of the slab by up to about 1.7 Å."}, "known_errors": ["Against 9 binding energies of H, O and small molecules on Ru, Rh and Ir, derived from measurements, the mean absolute error was 0.33 eV (29% of the mean size) in rev-vdW-DF2, 0.49 (43%) in r²SCAN+rVV10, 0.33 (29%) in optB88-vdW and 0.29 (25%) in RPBE. In rev-vdW-DF2, all of them were too strong. RPBE's error is mostly that of NH₃ and two alkanes, which it binds too weakly or not at all. In rev-vdW-DF2, 7 differences between them of over 0.2 eV (0.61 on average) were 25% off, and 100% had the right sign. So rev-vdW-DF2 missed our pass mark (0.2 eV and 25%, with differences under 50% off and 85% right in sign). Trends between faces are barely tested. No measured case had a halogen, a precursor or a large ligand, or was on Mo or a compound.", "In all 26 whole reactions that were checked against tabulated enthalpies (of metal halides, carbonyls and RuO₄), all four methods put the way from the gaseous precursor to the film too far uphill, by a mean 1.6 to 1.9 eV a molecule (47% to 57% of the mean size). Their spread doesn't show this error, and how it's shared among the steps is unknown.", "That check is of clean faces. Among spectators only two values were checked, water's binding among O on Ru and CO's barrier to burning among O on Rh (with 0.44 of a layer, against the measured 0.5), and the mean absolute error was 0.18 eV (20% of the mean size) in rev-vdW-DF2, 0.33 (37%) in r²SCAN+rVV10, 0.18 (21%) in optB88-vdW and 0.27 (30%) in RPBE. These are too few for a pass.", "A lower arrangement may exist. A fragment that is no step's reactant has seldom had such a start.", "Of 161 random states and tops on covered faces, a search twice as long from another seed found one lower by over 0.1 eV for 29 (18%), by 1.12 eV at most, and only a higher one for 25. It found one for 1 of the 2 that had none.", "In 14 random cases with no spin in the narrower cells, VASP's r²SCAN+rVV10 gave the saddles' heights over their two ends within 0.008 eV of this program's on average (1.0% of their mean size), and 0.04 eV at worst."], "search": "The learned potential PET-MAD relaxed 124 starts, and then 96 changes to the lowest. Some were set aside, as two spectators came within bonding distance (59 starts); one of the slab's atoms left its site (3 starts); it broke up (1 start). Another learned potential relaxed the lowest again. DFT relaxed 4 of the proposed structures.", "reaction": "Ti(solid) + HI(g) → TiI* + 0.5 H2(g)", "its_energy_eV": {"covered": {"rev-vdW-DF2": -3.8, "r²SCAN+rVV10": -4.08, "optB88-vdW": -3.95, "RPBE": -3.58, "range": "0.50 eV, 13% of their mean size (0.28 eV without RPBE)", "signs": "agree"}, "clean": {"rev-vdW-DF2": -1.54, "r²SCAN+rVV10": -1.94, "optB88-vdW": -1.62, "RPBE": -1.49}}, "rise_from_the_clean_face_eV": {"rev-vdW-DF2": -2.26, "r²SCAN+rVV10": -2.14, "optB88-vdW": -2.33, "RPBE": -2.09, "range": "0.24 eV, 11% of their mean size (0.19 eV without RPBE)", "signs": "agree"}, "in_rev-vdW-DF2": {"bonded": "Ti to 5 Al and 1 Ti; I to 1 Al; Ti to a spectator's C (×3)", "bonded_on_the_clean_face": "Ti to 5 Al", "bonds_to_the_slab_Å": {"Ti1–Al(s)": [2.66, 2.7, 2.74, 3.07, 3.19], "Ti1–Ti(s)": [2.87], "I2–Al(s)": [2.77]}, "own_bonds_Å": {"Ti1–I2": 2.91}, "bader_charge_e": "not given, as its basins were doubtful", "work_function_eV": {"the_layer_alone": 4.18, "with_it": 4.13}, "to_the_nearest_spectators_Å": ["Ti1–C(l) 2.05", "Ti1–C(l) 2.09", "Ti1–C(l) 2.11"], "structure_Å": "Ti1 0.00 0.00 0.32; I2 -1.82 -1.26 2.20; Ti(s) -1.88 0.91 -1.65; Al(s) 0.66 -0.07 -2.26; Al(s) -2.67 -1.31 -0.43; Al(s) 2.70 -1.54 -0.40; Al(s) 0.30 -2.69 -0.13; Al(s) 1.45 2.18 -0.36; C(l) 1.81 0.24 -0.60; C(l) -0.84 -1.08 -1.26; C(l) -0.55 1.95 -0.26"}, "notes_on_the_results": {"doubts": ["TiI*, with the layer, moves an atom of the slab by about 2.04 Å, so it doesn't simply lie on the face as that was cut."]}, "run_times": ["a search for a fragment's layers with the learned potential PET-MAD (108 atoms): 3,898 s on 16 vCPUs (AMD EPYC).", "anneals by molecular dynamics, and relaxations with a learned potential, and not DFT (99 atoms): 114 s on one shared H100.", "relaxations with a learned potential, and not DFT, 2 runs (99 to 101 atoms): 2 s each on one shared H100.", "rev-vdW-DF2 relaxation of a slab in our DFT code, 9 runs (99 to 101 atoms): 74 to 282 s each on 16 vCPUs (AMD EPYC, Intel Xeon).", "rev-vdW-DF2 single point on a slab in our DFT code, with a search for lower electronic states, 5 runs (99 to 101 atoms): 22 to 460 s each on 16 vCPUs (AMD EPYC, Intel Xeon).", "a search for a fragment's poses with the learned potential PET-MAD (86 atoms): 117 s on 16 vCPUs (AMD EPYC).", "a search for a fragment's poses among spectators with the learned potential PET-MAD (101 atoms): 931 s on 16 vCPUs (AMD EPYC).", "r²SCAN+rVV10 single point on a slab in our DFT code, with a search for lower electronic states, 2 runs (99 to 101 atoms): 114 to 268 s each on 16 vCPUs (AMD EPYC, Intel Xeon).", "optB88-vdW single point on a slab in our DFT code, with a search for lower electronic states, 2 runs (99 to 101 atoms): 38 to 167 s each on 16 vCPUs (AMD EPYC, Intel Xeon).", "RPBE single point on a slab in our DFT code, with a search for lower electronic states, 2 runs (99 to 101 atoms): 88 to 109 s each on 16 vCPUs (Intel Xeon).", "rev-vdW-DF2 force constants of an adsorbate by finite differences in our DFT code (101 atoms): 412 s on 16 vCPUs (Intel Xeon)."]}